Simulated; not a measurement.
{"formula": "LiLaHf2N4", "space_group": "Cmcm", "property": "refractive index and optical absorption", "method": {"name": "r²SCAN by independent particles, moved to HSE06's gap, without excitons, local fields, phonons or spin–orbit coupling", "program": "dft", "known_error": "In our tests on 54 crystals with direct gaps over 1.2 eV, it missed the refractive index measured below the gap by 3% on average, while Abbe numbers were about a quarter too high, and absorption near the edge was often only half the measured."}, "notes": ["r²SCAN misplaces the f levels of La, so the transitions from or to them are unreliable.", "Coordinates of k are in the reciprocal axes of the conventional cell."], "caution": "The crystal's structure or ground state is in some doubt; see the notes after the results.", "values": {"refractive_index_at_long_wavelengths": 2.86, "electronic_permittivity": 8.17, "refractive_index_at_589_nm": 3.28, "refractive_index_at_589_nm_by_polarisation": {"along a": 3.74, "along b": 3.11, "along c": 2.93}, "birefringence_at_long_wavelengths": 0.213, "birefringence_at_589_nm": 0.81, "abbe_number": null, "onset_of_direct_absorption_at_1_per_μm_eV": 1.65, "onset_above_band_gap_eV": 0.75, "onset_of_direct_absorption_at_10_per_μm_eV": 2.45, "direct_absorption_at_589_nm_per_μm": 5.3, "efficiency_of_an_ideal_solar_cell_0.5_μm_thick_by_direct_absorption_percent": 13.6}, "structure": {"cell": {"a": 3.291, "b": 10.812, "c": 11.068}, "sites": [["Li", "4c", 0, 0.1635, 0.25], ["La", "4c", 0, 0.8961, 0.25], ["Hf", "8f", 0, 0.3653, 0.5572], ["N", "4a", 0, 0, 0], ["N", "4c", 0, 0.5665, 0.25], ["N", "8f", 0, 0.261, 0.1078]], "relaxed_in": "r²SCAN", "starting_structure": "a calculated one from the Alexandria database"}, "ground_state": {"method": "r²SCAN", "program": "dft", "energy_above_hull_meV_per_atom": 0, "magnetic_order": "none"}, "notes_on_the_results": {"notes": ["Every transition is moved up by 0.53 eV, which makes the least direct gap 1.23 eV, as in HSE06. The band gap in HSE06 is 0.90 eV, and without phonons nothing is absorbed between the two.", "The transition across r²SCAN's least direct gap, at a point near k = (0, 0.83, 0), is forbidden or nearly so: its Kane energy 2|p|²/m is under 0.01 eV. The first transition at that point whose mean Kane energy is 1 eV or more lies 0.91 eV higher.", "Direct absorption that is under 1 per μm, but can still matter in a thick piece, begins at the least direct gap of 1.23 eV.", "Some polarisation reaches 1 per μm at 1.63 eV, and at 1.74 eV all of them do, a spread of 0.11 eV. By axis, it is first reached at 1.74 eV along a, 1.63 eV along b and 1.68 eV along c.", "Up to 8 eV, the mean ε₂, smoothed by 0.1 eV, has a peak of 9.5 at 4.8 eV.", "Light of 589 nm lies above the direct gap, so the index there is the real part of a complex one, which we haven't tested and which can change fast with the wavelength. The mean index doesn't rise from 656 nm to 486, where it is 3.13 and 3.11, so it has no Abbe number.", "Sunlight (AM1.5G) offers 52.1 mA/cm² above the band gap of 0.90 eV, of which a film 500 nm thick on a mirror, with no reflection at its front, absorbs 24.9 by direct transitions. With only the radiative loss of a perfect absorber with that gap, a film's efficiency would be 13.6%. With so indirect a gap a real film also absorbs with a phonon's help, as silicon does, and could be far more efficient.", "The onsets share the error of HSE06's gap. In our tests on 27 semiconductors to which it gave under 1 eV, HSE06 missed the measured gap by 0.2 eV on average.", "The remaining notes are on the crystal's structure and ground state.", "In r²SCAN, a gap as narrow as this crystal's is often half the real one, or less."]}, "run_times": {"this_property": ["HSE06 single point with band energies (16 atoms, 96 k-points, bands at 2 k-points): 18 s on 16 vCPUs (AMD EPYC).", "r²SCAN single point with independent-particle optics (16 atoms, 192 k-points, 175 bands, k·p interpolation between the k-points): 3.4 min on 4 vCPUs (Intel Xeon).", "r²SCAN single point with independent-particle optics (16 atoms, 192 k-points, 1 k-point for the optics, 65 empty bands): 56 s on 4 vCPUs (Intel Xeon).", "Together these used 22 vCPU-minutes."]}}